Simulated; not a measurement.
{"formula": "Hf2NiCu3", "space_group": "P4mm", "property": "relaxed structure and formation energy", "method": {"name": "r²SCAN", "program": "dft", "known_error": "On alloys and other crystals with few anions or none in our tests, it missed measured formation enthalpies by 0.05 eV per atom and volumes by 1.5% on average. Its competing phases and elements may have used any of our builds. Put on one zero, their energies agreed within 0.13 meV per atom in nine of ten, but about one magnetic run in fifty ended in another state."}, "notes": ["A learned potential took the relaxation's first steps, and DFT finished it. No distortion of lower symmetry was looked for, except any that an order of spins or orbitals brings, so the crystal may be unstable against one.", "The values with spin–orbit coupling rest on a further run, with no atom moved and the spins started along c. All the others leave it out.", "The hull is built from a list of measured and predicted phases of these elements, in the same method. Most of those were relaxed by a learned potential and then loosely by DFT, which in a few left the potential's cell as it was.", "In our tests the cohesive energies of 22 transition metals missed by 0.4 eV per atom on average, and a compound carries its elements' errors in proportion.", "The states at the Fermi level are averaged over about 0.1 eV.", "A label such as Hf1 counts that element's sites, in the structure's order.", "The formation energy is relative to hcp Hf, ferromagnetic fcc Ni and fcc Cu.", "Our list of phases has no other structure of this formula, so none was compared."], "caution": "Some of these results are doubtful; see the notes after them.", "structure": {"cell": {"a": 3.269, "c": 8.199}, "sites": [["Hf", "1a", 0, 0, 0], ["Hf", "1b", 0.5, 0.5, 0.4884], ["Ni", "1a", 0, 0, 0.3285], ["Cu", "1a", 0, 0, 0.6702], ["Cu", "1b", 0.5, 0.5, 0.17], ["Cu", "1b", 0.5, 0.5, 0.82]], "relaxed_in": "r²SCAN", "before_relaxation": {"source": "a guess, made by putting other elements into a known structure and scaling its cell", "space_group": "P4mm", "cell": {"a": 3.323, "c": 8.259}, "sites": [["Hf", "1a", 0, 0, 0], ["Hf", "1b", 0.5, 0.5, 0.4796], ["Ni", "1a", 0, 0, 0.3283], ["Cu", "1a", 0, 0, 0.6491], ["Cu", "1b", 0.5, 0.5, 0.1671], ["Cu", "1b", 0.5, 0.5, 0.8276]]}}, "values": {"formation_energy_eV_per_atom": -0.237, "energy_above_hull_meV_per_atom": 44, "cohesive_energy_eV_per_atom": 5.08, "band_gap_eV": 0.0, "states_at_fermi_level_per_eV_per_atom": 0.31, "unenhanced_sommerfeld_coefficient_mJ_per_K2_per_mol_of_atoms": 0.73, "density_g_per_cm3": 11.49, "volume_Å3_per_atom": 14.61, "magnetic_order": "ferromagnetic", "kind_of_order_is_decided_in_this_method": false, "net_moment_μB_per_formula_unit": 0.25, "formation_energy_with_spin_orbit_eV_per_atom": -0.241, "band_gap_with_spin_orbit_eV": 0.0, "states_at_fermi_level_with_spin_orbit_per_eV_per_atom": 0.32, "dimensions_of_bonding": 3, "is_polar": true, "nearest_neighbours_Å": {"Hf–Cu": 2.61, "Cu–Cu": 2.62, "Ni–Cu": 2.65, "Hf–Ni": 2.66}, "neighbours": {"Hf1": "1 Ni at 2.69 Å, 9 Cu (5 at 2.70 and 4 at 2.74 Å) and 4 Hf at 3.27 Å", "Hf2": "6 Cu (1 at 2.61, 1 at 2.72 and 4 at 2.75 Å), 4 Ni at 2.66 Å and 4 Hf at 3.27 Å", "Ni": "5 Cu (4 at 2.65 and 1 at 2.80 Å) and 5 Hf (4 at 2.66 and 1 at 2.69 Å)", "Cu1": "4 Cu at 2.62 Å, 5 Hf (1 at 2.70 and 4 at 2.75 Å) and 1 Ni at 2.80 Å", "Cu2": "5 Hf (1 at 2.61 and 4 at 2.70 Å), 4 Ni at 2.65 Å and 1 Cu at 2.87 Å", "Cu3": "5 Cu (4 at 2.62 and 1 at 2.87 Å) and 5 Hf (1 at 2.72 and 4 at 2.74 Å)"}, "shortest_distances_of_other_pairs_Å": {"Ni–Ni": 3.27}, "lowest_mixture_of_other_formulas": [{"formula": "Hf2Cu7", "space_group": "C2/m", "share_of_atoms": 0.569, "formation_energy_eV_per_atom": -0.168, "structure_is_by_analogy": true}, {"formula": "HfNi", "space_group": "Cmcm", "share_of_atoms": 0.333, "formation_energy_eV_per_atom": -0.5, "structure_is_from": "the Materials Project"}, {"formula": "Hf7Cu10", "space_group": "Cmce", "share_of_atoms": 0.098, "formation_energy_eV_per_atom": -0.19, "structure_is_from": "the Materials Project"}], "energy_above_that_mixture_meV_per_atom": 44}, "notes_on_the_results": {"notes": ["The magnetic order is undecided, since a rougher run with opposed spins, which are slight within the atomic spheres, ended near or below parallel spins and wasn't followed up. DFT often gives a metal weak moments that the real one lacks, so this one's may not be real."]}, "run_times": {"relaxation_and_ground_state": ["The learned potential PET-OMat, first guess at the structure, which DFT may not use (6 atoms): 7 s on 4 vCPUs (AMD EPYC).", "r²SCAN single point, 11 runs: from 10 s (6 atoms, 384 k-points, light settings) to 50 s (12 atoms, 243 k-points, spin-polarised, light settings) on 4 vCPUs (AMD EPYC), summing to 4.7 min.", "r²SCAN single point (12 atoms, 256 k-points, spin-polarised, light settings): 29 s on 16 vCPUs (AMD EPYC).", "r²SCAN relaxation, 2 runs (6 atoms, spin-polarised): 15 s (432 k-points, 5 steps) and 19 s (968 k-points, 4 steps) on 16 vCPUs (AMD EPYC).", "r²SCAN single point with band energies (6 atoms, 968 k-points, bands at 243 k-points, spin-polarised): 18 s on 16 vCPUs (AMD EPYC).", "r²SCAN single point with density of states (6 atoms, 200 k-points, 1,600-point k-mesh for the density of states, spin-polarised): 31 s on 4 vCPUs (AMD EPYC).", "r²SCAN+SOC single point with density of states (6 atoms, 200 k-points, 1,600-point k-mesh for the density of states): 26 s on 16 vCPUs (AMD EPYC).", "Together these used 50 vCPU-minutes."]}}